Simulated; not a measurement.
{"material": "amorphous C₇₅H₁₅Si₁₀ at 2.399 g/cm³", "family": "covalent amorphous films", "design": {"base": "C", "second": "H", "second_percent": 15, "third": "Si", "third_percent": 10, "fourth": null, "fourth_percent": 0, "packing": 83}, "nominal_atomic_percent": {"C": 75.0, "H": 15.0, "Si": 10.0}, "method": "One cell of this glass, which learned potentials quenched from the melt and DFT then relaxed. One cell's values scatter about the glass's. Springs hindered gas molecules from forming while it was hot, and where there is Si they also hinder any O from bonding to C or H. The density is an input. So fast a quench leaves far more dangling bonds than a real film has, and the composition may really crystallise or unmix. VASP then calculated the cells in r²SCAN+rVV10 at one k-point, without spin. A cell counts as relaxed if no force is over 0.15 eV/Å. A learned potential proposes how the ions follow a strain or a field, and directions in which it slides are pinned. That can leave one cell's modulus a fifth too high. The moduli are Voigt's averages, an upper bound. Neighbours are counted within 0.4 Å of the sum of their covalent radii but not across four-membered rings, and their means are over the atoms other than hydrogen. The mean bond length averages each kind of bond's median, and leaves out bonds to hydrogen. The formation energy is from the elements' crystals and molecules, whose runs had their own cutoff and k-meshes, with no correction. The electrons' responses are plain r²SCAN's. The spectrum is of independent electrons on a finer mesh, with the empty bands raised by HSE06's shift. The index is at 633 nm, from ε∞ in a finite field, with that spectrum's dispersion. A defect's absorption can pull a cell's index below √ε∞.", "check_against_measurements": {"summary": "Against measurements on deposited films, at their measured densities, this method's mean error, and its root-mean-square error in a change, were: Young's modulus 15% high and 31% (9 cases, and 4 with no value); index 31% high and 76% (10 cases, and 7 with no value); dielectric constant κ 4% low and 23% (13 cases, and 1 with no value). Over amorphous materials of all sorts, they were 1% high and 2% for 50 bond lengths, and 1% high and 13% for 53 coordination numbers. The index did no better than predicting no change. No formation energy or thermal conductivity was compared.", "properties": {"Young's modulus": {"bar": "missed, with an error in a change of 31%, against a bar of 22% and 143% for predicting no change", "least_change_taken_as_resolved": "37%"}, "dielectric constant κ": {"bar": "missed, with an error in a change of 23%, against a bar of 15% and 40% for predicting no change", "least_change_taken_as_resolved": "27%"}, "mean bond length": {"bar": "missed, with an error in a change of 2.7% among films, against a bar of 2% and 22% for predicting no change", "least_change_taken_as_resolved": "4%"}, "mean coordination number": {"bar": "missed, with an error in a change of 13% (15% among films), against a bar of 10% and 69% for predicting no change", "least_change_taken_as_resolved": "17%"}}, "failed": {"refractive index": "an error in a change of 76%, against a bar of 3.5% and 18% for predicting no change"}}, "atoms_in_the_cell": {"C": 85, "H": 18, "Si": 11}, "density_g_per_cm3": 2.399, "youngs_modulus_gpa": 267.264, "mean_coordination": 3.438, "mean_bond_length_angstrom": 1.589, "formation_energy_ev_per_atom": 0.381, "pressure_gpa": 0.854, "bulk_modulus_gpa": 159.088, "shear_modulus_gpa": 109.534, "failures": [], "structure_from_the_learned_potential": {"cubic_cell_side_angstrom": 9.772, "positions_angstrom": {"C": [[9.749, 0.924, 5.972], [7.471, 3.575, 9.352], [5.788, 2.675, 6.66], [9.457, 0.867, 8.292], [0.469, 4.703, 4.762], [9.652, 6.966, 5.661], [9.17, 3.775, 2.86], [7.754, 6.383, 7.822], [7.936, 9.753, 3.737], [7.864, 3.77, 0.976], [2.511, 9.709, 5.685], [8.688, 3.979, 8.32], [3.845, 3.269, 0.662], [6.41, 7.242, 1.388], [0.152, 1.319, 4.582], [9.313, 9.403, 6.301], [0.814, 9.288, 1.8], [3.0, 6.712, 5.116], [5.318, 9.004, 5.74], [4.06, 3.618, 3.056], [7.088, 8.03, 2.386], [0.648, 5.871, 0.749], [9.266, 9.174, 7.752], [5.452, 2.053, 9.09], [9.284, 6.179, 9.683], [3.198, 5.694, 4.03], [6.336, 5.127, 6.398], [6.245, 4.377, 8.802], [1.854, 8.786, 8.585], [0.328, 1.48, 9.629], [6.042, 5.884, 5.352], [0.849, 6.976, 1.579], [3.497, 0.1, 0.674], [3.707, 4.399, 4.222], [8.979, 5.561, 8.313], [4.768, 2.703, 5.565], [6.483, 0.792, 1.711], [6.516, 5.863, 1.16], [0.493, 8.124, 8.34], [8.544, 6.101, 3.621], [5.591, 5.37, 0.032], [9.348, 7.731, 9.632], [2.889, 9.324, 3.416], [0.651, 1.516, 7.247], [1.91, 8.637, 2.723], [9.488, 5.924, 4.687], [2.615, 6.02, 2.768], [6.967, 1.973, 9.253], [1.184, 2.327, 4.192], [6.479, 1.248, 6.582], [4.84, 2.425, 3.086], [8.413, 8.435, 4.222], [0.041, 0.798, 2.195], [8.871, 3.029, 1.658], [8.188, 3.371, 6.992], [7.997, 7.417, 3.401], [6.393, 5.614, 7.819], [5.435, 1.872, 1.911], [2.584, 5.013, 1.758], [9.519, 1.75, 1.25], [9.212, 0.785, 3.538], [3.474, 3.95, 1.839], [7.199, 0.963, 0.559], [1.639, 4.928, 0.665], [9.145, 8.255, 5.398], [5.48, 0.151, 6.739], [3.966, 3.837, 5.539], [0.19, 8.119, 1.142], [6.881, 3.739, 6.23], [8.328, 4.967, 2.833], [1.858, 7.207, 2.502], [3.889, 3.659, 7.985], [3.108, 7.935, 9.07], [3.735, 6.654, 8.369], [0.424, 3.618, 3.872], [4.926, 2.414, 0.676], [7.032, 9.425, 2.574], [4.77, 1.823, 4.412], [5.271, 6.433, 8.687], [3.468, 4.296, 6.779], [5.295, 3.202, 8.095], [3.192, 3.637, 9.193], [4.175, 8.965, 9.538], [7.437, 4.896, 1.717], [1.851, 4.083, 9.309]], "H": [[7.884, 6.612, 6.769], [6.158, 8.915, 5.058], [5.288, 0.886, 4.487], [8.987, 3.417, 6.257], [7.396, 0.524, 4.503], [1.978, 7.07, 4.91], [1.562, 9.248, 5.436], [1.154, 4.576, 5.592], [7.095, 3.571, 5.17], [3.972, 0.537, 1.522], [6.884, 1.282, 5.576], [5.736, 6.905, 5.51], [8.42, 5.996, 0.535], [7.975, 0.232, 0.401], [4.696, 5.057, 0.538], [6.097, 5.516, 4.339], [2.762, 7.514, 0.247], [3.266, 5.878, 8.979]], "Si": [[0.578, 3.023, 8.538], [2.697, 1.257, 4.306], [3.671, 8.481, 5.0], [0.595, 6.492, 7.318], [4.448, 0.612, 8.259], [2.292, 0.47, 7.393], [1.736, 0.206, 0.256], [2.847, 6.012, 6.867], [7.845, 8.146, 8.603], [5.765, 8.004, 9.593], [7.873, 1.65, 7.691]]}}, "structure_relaxed_by_dft": {"cubic_cell_side_angstrom": 9.772, "positions_angstrom": {"C": [[0.004, 0.91, 5.972], [7.467, 3.567, 9.344], [5.786, 2.667, 6.652], [9.475, 0.884, 8.304], [0.49, 4.706, 4.768], [9.655, 6.969, 5.658], [9.157, 3.77, 2.873], [7.742, 6.391, 7.817], [7.945, 9.759, 3.734], [7.848, 3.758, 0.979], [2.518, 9.685, 5.713], [8.662, 3.987, 8.315], [3.806, 3.249, 0.66], [6.408, 7.237, 1.388], [0.164, 1.302, 4.58], [9.329, 9.402, 6.313], [0.81, 9.283, 1.806], [2.992, 6.713, 5.114], [5.333, 8.995, 5.682], [4.047, 3.622, 3.051], [7.089, 8.025, 2.387], [0.628, 5.865, 0.762], [9.267, 9.185, 7.784], [5.443, 2.037, 9.078], [9.257, 6.171, 9.696], [3.202, 5.703, 4.025], [6.324, 5.129, 6.393], [6.241, 4.372, 8.798], [1.861, 8.788, 8.62], [0.368, 1.514, 9.646], [6.021, 5.886, 5.342], [0.848, 6.973, 1.583], [3.531, 0.148, 0.679], [3.696, 4.403, 4.223], [8.966, 5.565, 8.316], [4.772, 2.722, 5.557], [6.475, 0.784, 1.711], [6.508, 5.859, 1.161], [0.486, 8.14, 8.374], [8.542, 6.096, 3.625], [5.59, 5.362, 0.032], [9.307, 7.722, 9.662], [2.904, 9.308, 3.412], [0.676, 1.516, 7.251], [1.911, 8.636, 2.735], [9.499, 5.928, 4.686], [2.628, 6.026, 2.762], [6.954, 1.961, 9.25], [1.195, 2.324, 4.189], [6.498, 1.253, 6.554], [4.836, 2.432, 3.077], [8.423, 8.441, 4.22], [0.041, 0.804, 2.193], [8.865, 3.025, 1.666], [8.187, 3.376, 6.977], [8.011, 7.412, 3.392], [6.381, 5.613, 7.821], [5.421, 1.867, 1.911], [2.569, 5.015, 1.755], [9.548, 1.77, 1.256], [9.22, 0.782, 3.537], [3.451, 3.939, 1.837], [7.195, 0.955, 0.557], [1.629, 4.929, 0.676], [9.14, 8.264, 5.406], [5.503, 0.147, 6.676], [3.985, 3.857, 5.542], [0.18, 8.117, 1.153], [6.877, 3.749, 6.219], [8.306, 4.953, 2.845], [1.857, 7.203, 2.508], [3.894, 3.665, 7.985], [3.117, 7.947, 9.091], [3.74, 6.679, 8.375], [0.43, 3.62, 3.877], [4.871, 2.355, 0.663], [7.034, 9.424, 2.573], [4.734, 1.818, 4.402], [5.269, 6.438, 8.698], [3.487, 4.319, 6.802], [5.29, 3.189, 8.099], [3.184, 3.648, 9.19], [4.191, 9.006, 9.507], [7.406, 4.873, 1.733], [1.854, 4.102, 9.3]], "H": [[7.876, 6.597, 6.758], [6.142, 8.938, 4.953], [5.324, 0.921, 4.479], [8.986, 3.413, 6.238], [7.396, 0.51, 4.509], [1.96, 7.067, 4.925], [1.575, 9.207, 5.448], [1.175, 4.591, 5.605], [7.087, 3.593, 5.152], [3.978, 0.418, 1.612], [6.929, 1.313, 5.56], [5.714, 6.912, 5.49], [8.391, 5.958, 0.535], [8.004, 0.254, 0.418], [4.697, 5.049, 0.547], [6.101, 5.515, 4.328], [2.83, 7.541, 0.295], [3.254, 5.888, 8.958]], "Si": [[0.568, 3.032, 8.513], [2.723, 1.218, 4.32], [3.676, 8.464, 4.996], [0.583, 6.51, 7.325], [4.486, 0.592, 8.203], [2.291, 0.465, 7.416], [1.747, 0.242, 0.272], [2.829, 6.043, 6.876], [7.828, 8.163, 8.601], [5.765, 8.024, 9.611], [7.876, 1.656, 7.69]]}}, "run_times": ["melt and quenches on learned NEPs in LAMMPS, and an anneal on PET-MAD-S 1.6, 6 runs (109 to 115 atoms): 5,068 to 5,849 s each on 4 vCPUs (AMD EPYC).", "r²SCAN+rVV10 relaxation in VASP, 4 runs (109 to 114 atoms): 262 to 592 s each on 16 vCPUs (AMD EPYC, Intel Xeon).", "a step, with no result, 2 runs: 43 to 108 s each on 16 vCPUs (AMD EPYC).", "r²SCAN+rVV10 elastic constants in VASP, 4 runs (109 to 114 atoms): 583 to 814 s each on 16 vCPUs (AMD EPYC, Intel Xeon).", "HSE06 levels in VASP, 2 runs (109 atoms): 74 to 156 s each on 16 vCPUs (AMD EPYC, Intel Xeon).", "r²SCAN optical spectrum in VASP, 2 runs (109 atoms): 212 to 310 s each on 16 vCPUs (AMD EPYC)."]}